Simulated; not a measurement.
{"material": "amorphous Si₂₇Sb₁₀Se₆₃", "family": "selector and phase-change alloys", "design": {"base": "Se", "second": "Sb", "second_percent": 10, "third": "Si", "third_percent": 27, "fourth": null, "fourth_percent": 0}, "nominal_atomic_percent": {"Sb": 10.0, "Se": 63.0, "Si": 27.0}, "method": "One cell of this glass, which learned potentials quenched from the melt and DFT then relaxed. One cell's values scatter about the glass's. The melts were cooled under a load, which was chosen to bring six trial glasses near their measured densities. So fast a quench leaves more disorder than a real glass has, and the composition may really crystallise or unmix. VASP then calculated the cells in r²SCAN+rVV10 at one k-point, without spin. A cell counts as relaxed if no force is over 0.15 eV/Å. A learned potential proposes how the ions follow a strain or a field, and directions in which it slides are pinned. That can leave one cell's modulus a fifth too high. The moduli are Voigt's averages, an upper bound. Neighbours are counted within 0.4 Å of the sum of their covalent radii but not across four-membered rings, and their means are over the atoms. The mean bond length averages each kind of bond's median. The formation energy is from the elements' crystals and molecules, whose runs had their own cutoff and k-meshes, with no correction. The electrons' responses are plain r²SCAN's. The spectrum is of independent electrons on a finer mesh, with the empty bands raised by HSE06's shift. Tauc's line is fitted where α is 100,000 to 400,000 per cm. The index is at 1550 nm, from that spectrum alone. The index leaves out the defects' absorption, below the Tauc gap or under 0.25 eV in r²SCAN. A nearly gapless cell's index can be a fifth from the others'.", "check_against_measurements": {"summary": "Against measurements on chalcogenide films and glasses, this method's mean error, and its root-mean-square error in a change, were: density 3% low and 4% (32 cases, and 1 with no value); Young's modulus 14% low and 20% (32 cases); index 7% high and 11% (18 cases); dielectric constant κ 4% high and 24% (8 cases, and 2 with no value); Tauc gap 22% low and 29% (27 cases). Over amorphous materials of all sorts, they were 1% high and 2% for 50 bond lengths, and 1% high and 13% for 53 coordination numbers. Between like materials the Tauc gap did no better than predicting no change. There were too few cases to judge dielectric constant κ. No formation energy or thermal conductivity was compared.", "properties": {"density": {"bar": "met", "least_change_taken_as_resolved": "10%"}, "Young's modulus": {"bar": "missed, with an error in a change of 20%, against a bar of 13% and 44% for predicting no change", "least_change_taken_as_resolved": "22%"}, "refractive index": {"bar": "missed, with an error in a change of 11%, against a bar of 3.5% and 22% for predicting no change", "least_change_taken_as_resolved": "13%"}, "mean bond length": {"bar": "missed, with an error in a change of 2.7% among films, against a bar of 2% and 22% for predicting no change", "least_change_taken_as_resolved": "4%"}, "mean coordination number": {"bar": "missed, with an error in a change of 13% (15% among films), against a bar of 10% and 69% for predicting no change", "least_change_taken_as_resolved": "17%"}}, "failed": {"Tauc gap, between like materials": "an error in a change of 29%, against a bar of 9% and 24% for predicting no change"}}, "atoms_in_the_cell": {"Sb": 10, "Se": 63, "Si": 27}, "density_g_per_cm3": 3.715, "youngs_modulus_gpa": 17.273, "mean_coordination": 2.64, "mean_bond_length_angstrom": 2.365, "formation_energy_ev_per_atom": -0.346, "static_dielectric_constant": 8.469, "refractive_index": 2.334, "tauc_gap_ev": 2.113, "bulk_modulus_gpa": 13.433, "shear_modulus_gpa": 6.717, "electronic_dielectric_constant": 5.669, "hse06_gap_between_levels_at_gamma_ev": 1.133, "failures": [], "structure_from_the_learned_potential": {"cubic_cell_side_angstrom": 14.58, "positions_angstrom": {"Sb": [[3.088, 1.754, 8.459], [4.88, 2.417, 4.318], [8.951, 2.67, 12.968], [6.673, 0.285, 8.076], [4.037, 10.309, 3.121], [2.52, 3.272, 5.955], [10.78, 3.714, 5.3], [4.362, 12.883, 13.259], [0.833, 0.902, 2.538], [10.746, 0.365, 8.499]], "Se": [[11.104, 9.931, 0.231], [8.549, 0.337, 9.86], [6.052, 13.75, 11.47], [3.324, 9.078, 6.869], [8.828, 9.564, 3.105], [12.81, 5.416, 1.258], [2.363, 3.831, 9.935], [0.141, 11.342, 6.685], [13.626, 4.269, 11.608], [6.074, 8.055, 5.365], [2.462, 10.179, 12.294], [5.615, 14.519, 0.603], [10.418, 4.819, 13.029], [5.884, 10.846, 13.504], [14.192, 9.6, 1.957], [4.343, 2.051, 12.865], [2.828, 11.294, 1.05], [2.158, 6.64, 11.417], [11.203, 12.383, 8.091], [0.146, 13.036, 3.267], [7.27, 10.685, 9.894], [9.091, 9.288, 6.795], [11.655, 6.953, 7.968], [0.566, 8.734, 9.402], [5.006, 5.715, 13.851], [10.907, 3.548, 9.313], [5.545, 2.485, 8.8], [6.244, 5.195, 3.365], [4.198, 14.436, 4.264], [13.684, 8.497, 12.783], [2.659, 12.062, 9.231], [8.301, 12.473, 5.797], [5.329, 8.476, 1.746], [8.488, 5.405, 6.513], [7.921, 1.667, 6.223], [10.985, 14.539, 4.844], [1.983, 0.207, 0.318], [13.214, 3.39, 4.368], [13.397, 1.581, 1.047], [2.047, 7.402, 0.263], [11.878, 0.127, 10.834], [11.794, 11.008, 4.72], [0.752, 0.9, 11.683], [14.494, 0.127, 7.978], [3.703, 3.123, 1.995], [7.306, 3.176, 0.36], [0.271, 7.584, 6.049], [11.294, 7.331, 4.251], [14.027, 4.287, 7.78], [8.133, 7.083, 9.524], [6.262, 11.641, 2.85], [10.857, 9.612, 10.771], [1.549, 3.862, 13.875], [9.213, 12.323, 12.803], [7.887, 0.295, 2.834], [2.77, 6.902, 3.677], [8.257, 8.647, 12.868], [9.059, 6.589, 1.067], [14.014, 11.97, 10.52], [7.207, 3.804, 11.407], [14.194, 12.148, 14.119], [10.281, 3.079, 1.892], [3.571, 5.431, 7.014]], "Si": [[2.526, 7.132, 5.936], [7.617, 6.505, 4.669], [1.083, 9.331, 7.281], [9.264, 7.334, 3.189], [1.047, 3.179, 11.713], [1.373, 8.231, 12.856], [13.78, 1.038, 10.0], [13.162, 3.29, 9.636], [10.612, 12.54, 5.943], [10.303, 9.326, 4.811], [7.184, 11.824, 11.874], [11.791, 4.697, 7.484], [10.646, 5.0, 0.687], [0.594, 11.631, 1.542], [5.031, 7.132, 3.542], [8.648, 9.009, 10.646], [5.837, 13.827, 2.837], [13.345, 10.038, 14.447], [9.432, 7.218, 7.657], [2.76, 5.749, 13.432], [0.502, 12.574, 8.593], [3.853, 1.472, 0.452], [8.703, 14.538, 4.94], [5.896, 3.698, 13.247], [12.549, 3.333, 2.204], [1.298, 10.646, 10.426], [9.99, 10.159, 12.827]]}}, "structure_relaxed_by_dft": {"cubic_cell_side_angstrom": 14.592, "positions_angstrom": {"Sb": [[3.114, 1.827, 8.397], [4.855, 2.445, 4.644], [8.957, 2.665, 12.836], [6.728, 0.196, 7.845], [4.11, 10.353, 3.155], [2.328, 3.298, 5.94], [10.609, 3.824, 5.122], [4.428, 12.949, 13.381], [0.808, 0.934, 2.572], [10.728, 0.422, 8.41]], "Se": [[11.174, 9.992, 0.319], [8.495, 0.24, 9.733], [6.112, 13.82, 11.6], [3.292, 9.066, 6.918], [8.809, 9.49, 3.188], [12.707, 5.32, 1.275], [2.462, 3.856, 9.978], [0.187, 11.432, 6.695], [13.63, 4.366, 11.497], [6.07, 8.046, 5.431], [2.474, 10.252, 12.314], [5.646, 14.567, 0.73], [10.243, 4.942, 12.967], [5.905, 10.859, 13.57], [14.287, 9.603, 1.982], [4.223, 1.982, 12.957], [2.889, 11.277, 1.062], [2.143, 6.717, 11.378], [11.295, 12.433, 8.027], [0.194, 13.051, 3.3], [7.312, 10.72, 10.002], [9.118, 9.287, 6.875], [11.602, 6.84, 7.977], [0.509, 8.808, 9.423], [5.024, 5.648, 13.696], [10.829, 3.502, 9.286], [5.55, 2.573, 7.815], [6.23, 5.18, 3.436], [4.25, 14.452, 4.481], [13.729, 8.522, 12.846], [2.664, 12.121, 9.266], [8.409, 12.543, 5.741], [5.385, 8.501, 1.803], [8.316, 5.389, 6.701], [8.503, 1.743, 6.374], [11.174, 14.419, 4.648], [2.017, 0.184, 0.41], [13.053, 3.019, 4.295], [13.519, 1.569, 0.917], [2.175, 7.441, 0.224], [11.843, 0.115, 10.804], [11.887, 10.896, 4.759], [0.705, 0.966, 11.691], [14.537, 0.198, 7.993], [3.736, 3.102, 2.132], [7.305, 3.14, 0.211], [0.19, 7.712, 6.025], [11.335, 7.326, 4.31], [13.897, 4.163, 7.633], [8.138, 7.12, 9.647], [6.318, 11.707, 2.921], [10.895, 9.634, 10.89], [1.504, 3.935, 13.842], [9.254, 12.363, 12.932], [7.854, 0.459, 2.955], [2.761, 6.986, 3.666], [8.3, 8.679, 12.992], [9.03, 6.52, 1.167], [14.02, 12.051, 10.538], [7.059, 3.495, 11.229], [14.277, 12.167, 14.173], [10.253, 2.862, 1.601], [3.367, 5.443, 7.026]], "Si": [[2.431, 7.187, 5.92], [7.615, 6.458, 4.775], [1.053, 9.403, 7.307], [9.294, 7.254, 3.297], [1.025, 3.243, 11.679], [1.418, 8.287, 12.864], [13.733, 1.062, 10.018], [13.098, 3.292, 9.588], [10.729, 12.523, 5.871], [10.329, 9.295, 4.868], [7.226, 11.874, 11.98], [11.649, 4.597, 7.365], [10.566, 4.918, 0.626], [0.666, 11.651, 1.584], [5.047, 7.143, 3.599], [8.677, 9.037, 10.757], [5.869, 13.9, 2.99], [13.409, 10.067, 14.508], [9.389, 7.205, 7.734], [2.768, 5.766, 13.365], [0.511, 12.659, 8.617], [3.859, 1.482, 0.59], [8.919, 0.028, 4.942], [5.847, 3.59, 13.138], [12.48, 3.18, 2.127], [1.287, 10.713, 10.455], [10.029, 10.202, 12.942]]}}, "run_times": ["melt and quench on a learned NEP in LAMMPS, and an anneal on PET-MAD-S 1.6, 6 runs (100 atoms): 982 to 1,102 s each on 4 vCPUs (AMD EPYC).", "r²SCAN+rVV10 relaxation in VASP, 6 runs (100 atoms): 907 to 2,827 s each on 16 vCPUs (AMD EPYC, Intel Xeon).", "r²SCAN response to a field in VASP, 4 runs (100 atoms): 2,199 to 4,121 s each on 16 vCPUs (AMD EPYC).", "r²SCAN+rVV10 force constants in VASP, 4 runs (100 atoms): 619 to 938 s each on 16 vCPUs (AMD EPYC, Intel Xeon).", "r²SCAN+rVV10 elastic constants in VASP, with no result: 1,858 s on 16 vCPUs (AMD EPYC).", "HSE06 levels in VASP, 4 runs (100 atoms): 167 to 285 s each on 16 vCPUs (AMD EPYC).", "r²SCAN optical spectrum in VASP, 4 runs (100 atoms): 420 to 1,576 s each on 16 vCPUs (AMD EPYC, Intel Xeon).", "r²SCAN+rVV10 elastic constants in VASP, 5 runs (100 atoms): 625 to 1,347 s each on 16 vCPUs (AMD EPYC, Intel Xeon)."]}